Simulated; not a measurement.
{"formula": "CuMgMn3O8", "space_group": "Cm", "property": "altermagnetism and spin splitting", "method": {"name": "r²SCAN+U (U = 3 eV on Cu and 1.7 eV on Mn)", "program": "dft", "known_error": "Its classing of a given order agreed with a second analysis for all 137 antiferromagnets in our tests, so it is as sure as the calculated order and structure."}, "notes": ["These values belong to the calculated collinear order, which may well not be the real one, and another order would have others.", "The remaining notes are on the crystal's structure and ground state.", "In our tests on ten oxides and oxychlorides of divalent Cu, the gap in r²SCAN with a U missed measured ones by 0.4 eV on average, and was from 1.0 too narrow to 0.4 too wide.", "r²SCAN+U can choose the wrong magnetic order, or give one to a crystal that really has none.", "Where Cu is beyond divalent, the gap and the moments can be false: r²SCAN with a U gave both to LaCuO₃, whose films are paramagnetic metals (Wang et al., arXiv:2504.07369, 2025)."], "caution": "The crystal's structure or ground state is in some doubt; see the notes after the results.", "structure": {"cell": {"a": 10.604, "b": 5.734, "c": 5.742, "beta": 126.61}, "sites": [["Cu", "2a", 0, 0, 0], ["Mg", "2a", 0.3848, 0, 0.6396], ["Mn", "2a", 0.998, 0, 0.4885], ["Mn", "4b", 0.2504, 0.2553, 0.9967], ["O", "2a", 0.2609, 0, 0.2226], ["O", "2a", 0.2305, 0, 0.7449], ["O", "2a", 0.7744, 0, 0.2471], ["O", "2a", 0.731, 0, 0.771], ["O", "4b", 0.0222, 0.2255, 0.765], ["O", "4b", 0.4697, 0.2771, 0.2239]], "relaxed_in": "r²SCAN+U (U = 3 eV on Cu and 1.7 eV on Mn)", "starting_structure": "a calculated one from the Materials Project"}, "values": {"is_altermagnet": false, "largest_spin_moment_within_a_sphere_μB": 2.64}, "ground_state": {"method": "r²SCAN+U", "program": "dft", "energy_above_hull_meV_per_atom": 63, "magnetic_order": "antiferromagnetic"}, "notes_on_the_results": {"notes": ["In the calculated order, spins are opposed in all of the Cu–Mn1 pairs at 2.82 Å and in none of the Mn1–Mn2 pairs at 2.83 Å. An element's sites are numbered as they come in the structure. The real crystal's pattern can be another.", "It isn't an altermagnet, since a translation takes one spin's atoms to the other's, which makes the two spins' bands the same at every k-point. None of the orders that were searched is one.", "The remaining notes are on the crystal's structure and ground state.", "Another structure of this formula, one from the Materials Project in space group C2/m, lies 6 meV per atom below the crystal.", "In rougher runs, whose k-points may differ, another magnetic order lies only 1.7 meV per Cu or Mn atom above the one that is given, and has a gap in r²SCAN+U that is about 0.4 eV narrower."]}}